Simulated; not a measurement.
{"formula": "Ca2NiIO6", "space_group": "P2_1/c", "property": "Bader charges", "method": {"name": "r²SCAN+U (U = 2.4 eV on Ni), with Bader's analysis of the density", "program": "our DFT code", "known_error": "In our tests on over 100 crystals, our DFT code's and VASP's mean charges of an element differed by 0.01 e in the median, and by about 0.3 e at most, in perchlorates, where our DFT code's match a calculation with all the electrons."}, "notes": ["A Bader charge is not an oxidation state: in a salt it's usually smaller, and in an alloy it also counts how the atoms share the space.", "Our own script averages the atoms' charges, and gives any maximum of the density on a bond between two like atoms of a non-metal or metalloid to those atoms.", "Electrons between the atoms, as in an electride, count as an atom's unless the density has a maximum there.", "The values leave out spin–orbit coupling.", "The remaining notes are on the crystal's structure and ground state.", "r²SCAN+U can choose the wrong magnetic order, or give one to a crystal that really has none."], "caution": "The crystal's structure or ground state is in some doubt; see the notes after the results.", "values": {"mean_charges_e": {"Ca": 1.62, "Ni": 1.33, "I": 2.97, "O": -1.26}, "mean_basin_volumes_Å3": {"Ca": 11.5, "Ni": 8.9, "I": 10.5, "O": 12.9}}, "structure": {"cell": {"a": 5.461, "b": 5.644, "c": 9.463, "beta": 124.67}, "sites": [["Ca", "4e", 0.233, 0.0566, 0.748], ["Ni", "2a", 0, 0, 0], ["I", "2d", 0.5, 0, 0.5], ["O", "4e", 0.1581, 0.1973, 0.4524], ["O", "4e", 0.2542, 0.7098, 0.4477], ["O", "4e", 0.3516, 0.0337, 0.2543]], "relaxed_in": "r²SCAN+U (U = 2.4 eV on Ni)", "starting_structure": "a calculated one from the Alexandria database"}, "ground_state": {"method": "r²SCAN+U", "program": "our DFT code", "energy_above_hull_meV_per_atom": 116, "magnetic_order": "ferromagnetic"}, "notes_on_the_results": {"notes": ["The remaining notes are on the crystal's structure and ground state.", "The crystal comes out as a metal with its U, which suits insulators: a U favours moments, and an order of charges or orbitals that would open a gap can be missed."]}, "run_times": {"this_property": ["Our DFT code, r²SCAN+U single point with Bader charges (20 atoms, 378 k-points, spin-polarised): 1.9 min on 16 vCPUs (Intel Xeon)."]}}